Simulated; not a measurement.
{"formula": "Ba2DySbO6", "space_group": "Fm-3m", "property": "point defect", "of": {"defect": "K on Ba's site"}, "method": {"name": "HSE06 supercell at one k-point, with the atoms held where r²SCAN left them after a search in PBEsol, and corrected for its size", "program": "VASP 6.6.1, with our DFT code for the band gap and the permittivities, and pydefect 0.10.1 for the correction", "known_error": "Only two deep acceptors' levels were checked, which were 0.06 and 0.13 eV deeper than measured; it binds localised holes less deeply than our study in r²SCAN, by up to 2 eV in the widest gaps."}, "notes": ["Charges from +1 to −1 were calculated, in a supercell of 60 atoms whose images lie 10.3 Å apart. There, at one mean-value k-point, away from Γ, VASP relaxed nine defect structures with PBEsol, and then, with r²SCAN, the best at each charge that the defect held. A relaxation stops, often at its first step in the second functional, once it is predicted to gain under 4 meV more in the first or 8 meV in the second, and that gain is counted. One that runs out of steps may have up to 50 meV left. The size correction (after Kumagai and Oba) uses a static permittivity of 22.", "This K has no valence electron left to give once the defect's charge is −1, so at +1 the further holes are on the host's atoms. Only the nearest neighbours are listed, so longer bonds may be left out.", "The remaining notes are on the crystal's structure and ground state.", "Dy is calculated as trivalent, with its 4f electrons held in the core, so their moment and levels are left out. Its PAW file is pslibrary's, regenerated with an added f projector that was set by agreement with VASP.", "The gap in r²SCAN is usually too narrow, but the 4f levels that are left out, above all Pr's and Tb's, can really lie inside a wide gap, and make the real one narrower still.", "The ground state's values with spin–orbit coupling are our DFT code's without it, plus the changes that VASP finds in r²SCAN, since our DFT code can't add it with our PAW files that hold 4f electrons in the core."], "caution": "Some of these results are doubtful; see the notes after them.", "structure": {"cell": {"a": 8.434}, "sites": [["Ba", "8c", 0.25, 0.25, 0.25], ["Dy", "4a", 0, 0, 0], ["Sb", "4b", 0.5, 0.5, 0.5], ["O", "24e", 0.2639, 0, 0]], "relaxed_in": "r²SCAN", "starting_structure": "a measured one from the Crystallography Open Database"}, "values": {"host_band_gap_eV": 5.64, "stable_charges": null, "transition_levels": [{"charges": "+1/-1", "above_valence_band_eV": null, "below_conduction_band_eV": null}]}, "ground_state": {"method": "r²SCAN", "program": "our DFT code", "energy_above_hull_meV_per_atom": 0, "magnetic_order_without_4f_moments": "none"}, "notes_on_the_results": {"notes": ["VASP then ran HSE06 on three of the defect's structures and on the perfect cell, with the atoms held. Those are the states that were stable in r²SCAN or might become so, and the hybrid hasn't tested any other charge. The valence-band top is the perfect cell's highest level, moved by r²SCAN's step from its k-point to the true top, and the gap of 5.6 eV is HSE06's by our DFT code. These values leave out spin–orbit coupling, which hardly changes the ground state's gap. The 4f electrons of Dy are held in the core, so any band edge, level or trapping that they would bring is left out.", "As the Fermi level rises through the gap, the defect's charge seems to go from +1 to −1. (+1/−1) isn't settled: at a charge of 0, the study in r²SCAN, with self-interaction taken out, traps its hole, and the hybrid binds it less than that study does, and by under 0.6 eV if at all, on a structure from that study. Whatever that state's energy, the charges +1 and −1 cross 0.23 eV above the valence-band top and 5.41 eV below the conduction-band bottom, so the acceptor level is at least that deep. The charge of +1 may not be stable at all, since the state at a charge of 0 may lie lower.", "Counting from the valence-band top, the study from r²SCAN's energies, in the same gap, has (0/−1) at 0.59 eV. That study's energy at a charge of 0 isn't plain r²SCAN's, whose self-interaction tends to spread a carrier. The trapped hole's energy is taken from its orbital, as calculated in the same structure without that carrier.", "At a charge of −1, it has 12 O at 3.03 to 3.06 Å, 4 Dy at 3.61 Å and 4 Sb at 3.66 Å, where Ba had 12 O at 2.98 Å, 4 Dy at 3.65 Å and 4 Sb at 3.65 Å. At a charge of +1, it has 12 O at 2.71 to 3.25 Å, where Ba had 12 O at 2.98 Å, and 2 O atoms have moved 0.7 Å towards the defect's site, and two O have formed a bond of 1.55 Å.", "With self-interaction taken out, the study in r²SCAN traps a hole 0.59 eV from the valence-band top, at a charge of 0. Methods can differ by half an eV or more on such a carrier, even on one structure.", "These further numbers aren't settled. A state at a charge of 0 isn't counted, since a carrier is bound less than in r²SCAN with its self-interaction taken out. If it is counted, then by HSE06's own states, at +1, 0 and −1, the metastable (0/−1) lies 0.22 eV above the valence-band top.", "No starting structure put a second hole into the first one's distortion, so a state with two may lie lower than any here, which would deepen its level or add one.", "HSE06 often makes so wide a gap too narrow, by a few tenths of an eV or, in the widest, by over 2 eV, so levels may lie further from one edge or both than is given, and one just inside the true gap may be missed."]}, "run_times": {"this_property": ["Our DFT code, r²SCAN single point (10 atoms, 4×4×4 k-mesh): 7 s on 4 vCPUs (Intel Xeon Platinum 8488C).", "Our DFT code, HSE06 single point with band energies (10 atoms, 4×4×4 k-mesh, bands at 1 k-point): 17 s on 16 vCPUs (Intel Xeon).", "Our DFT code, r²SCAN single point with band energies (10 atoms, 5×5×5 k-mesh, bands at 4 k-points): 6 s on 4 vCPUs (Intel Xeon).", "Our DFT code, r²SCAN DFPT Γ-point phonons, permittivity and Born charges with their ground state (10 atoms, 4×4×4 k-mesh, 4×4×4 k-mesh for the field's response in a reduced basis, 8×8×8 k-mesh for the sum of the electric susceptibility): 5.1 min on 4 vCPUs (Intel Xeon 6975P-C).", "pydefect, finite-size charge corrections, 17 runs: 2 to 3 s each on 4 vCPUs (AMD EPYC), summing to 40 s.", "Its runs, timed or not, include those on the perfect crystal, and the semilocal search for the defect's structures."]}}